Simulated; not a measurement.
{"formula": "Ca2PdAu", "space_group": "P2_1/m", "property": "orbital make-up of the electronic states", "method": {"name": "r²SCAN, with Löwdin's projections of the states", "program": "our DFT code", "known_error": "In our tests on 61 crystals, our DFT code and VASP agreed within 0.05 eV on a centre and 1 point on a share nine times in ten, but another choice of orbitals often changes a share by 10 to 60% of itself, and typically moves a centre by 0.1 eV, or by 0.3 for an early metal's d and 0.7 for a metal's p."}, "notes": ["Our DFT code projects the states on free atoms' orbitals, made orthogonal by Löwdin's method, and our own script averages over energy, so counts and shares are approximate.", "A shell's centre is the mean energy of the middle 80% of its filled states, over all its element's atoms, and its marks are the means around their 10% and 90% points. Its count includes its share of the bonds, so a formally empty shell has one too.", "Energies are from the Fermi level, and states are counted down to −12 eV. A shell may have gaps between its marks, so its centre is a mean and needn't be a level. Weight in a distant band can pull a mark far out, and the centre too.", "Densities of states are of both spins, and are converged to about 5%, except beside narrow peaks and in dips. Those at the Fermi level are averaged over about 0.1 eV, so beside a steep edge they take in its tail.", "The empty d shell of Ca is projected on for the shares, and not for the counts.", "The d shell of Ca is wide enough to take in part of the neighbours' states, so its weight at the Fermi level can be too high.", "These states are calculated without spin–orbit coupling, which would split Au 5d."], "caution": "Some of these results are doubtful; see the notes after them.", "structure": {"cell": {"a": 5.81, "b": 4.469, "c": 7.952, "beta": 110.15}, "sites": [["Ca", "2e", 0.2162, 0.25, 0.4313], ["Ca", "2e", 0.2228, 0.25, 0.9281], ["Pd", "2e", 0.6531, 0.25, 0.2892], ["Au", "2e", 0.6581, 0.25, 0.7887]], "relaxed_in": "r²SCAN", "starting_structure": "a calculated one from the Alexandria database"}, "values": {"filled_shells": {"Pd 4d": {"electrons_per_atom": 9.7, "centre_eV": -2.64, "lower_mark_eV": -3.9, "upper_mark_eV": -2.2}, "Au 5d": {"electrons_per_atom": 9.8, "centre_eV": -4.91, "lower_mark_eV": -5.2, "upper_mark_eV": -3.9}}, "states_at_the_fermi_level_per_eV_per_atom": 0.35, "mean_states_per_eV_per_atom_in_ranges_from_the_fermi_level": {"−1.5 to 0 eV": 0.31, "−0.3 to 0 eV": 0.36, "0 to 0.3 eV": 0.37, "0 to 1.5 eV": 0.62}, "shares_at_the_fermi_level_percent": {"Ca 3d": 38, "Pd 4d": 6, "Au 5d": 2, "the rest": 54}, "states_at_the_fermi_level_per_eV_per_atom_of_its_element": {"Ca 3d": 0.26, "Pd 4d": 0.078, "Au 5d": 0.03}}, "ground_state": {"method": "r²SCAN", "program": "our DFT code", "energy_above_hull_meV_per_atom": 0, "magnetic_order": "none"}, "notes_on_the_results": {"notes": ["Within 1.5 eV of the Fermi level the density of states, per eV and atom and averaged over about 0.1 eV, is highest (1.06) at +1.25 eV. Within 1.5 eV of the Fermi level it is lowest (0.15) at −0.75 eV.", "The rest of the states lies in shells that aren't named, such as most elements' outer s, or in no orbital, as between the atoms. At the Fermi level it is so large that the named shells are a poor description. Most metals' empty p shells aren't projected on, so their neighbours' counts and shares take in part of that weight.", "The remaining notes are on the crystal's structure and ground state.", "Learned potentials relaxed some other structures of this formula and put them higher, and DFT didn't calculate them, so one may still be lower."]}, "run_times": {"this_property": ["Our DFT code, r²SCAN single point with density of states, 2 runs (8 atoms, 280 k-points, 1,620-point k-mesh for the density of states): 33 to 39 s each on 16 vCPUs (AMD EPYC).", "Of these, the runs added for the analysis of the shells (methods run: r²SCAN) used 8.8 vCPU-minutes.", "Of these, the runs added for the analysis of the Fermi level (methods run: r²SCAN) used 10 vCPU-minutes.", "A calculation may also rest on runs that weren't added for it."]}}